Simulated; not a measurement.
{"step": "Ru(C2H5)Cp(CO)2* → Ru(C2H4)Cp(CO)2* + H*", "covered_by": "NH*, 12 in the cell, or 7.5 a nm²", "abbreviations": {"Cp": "cyclopentadienyl, C5H5"}, "face": "Ru(0001)", "about": "Part of a network of reactions for the thermal atomic layer deposition of Ru on itself. The slab was cut from the crystal at rev-vdW-DF2's lattice (a = 2.711, c = 4.276 Å), and is 6.4 Å thick, with its lowest 50% of atoms held. In rev-vdW-DF2's tests of this slab with Cl, CO and an adatom, a finer k-mesh than the energies' moved an energy of adsorption by up to 0.01 eV (0.5%), a wider cell (where the site was the same) by 0.01 eV (0.6%), and more held layers by 0.07 eV (3.3%), where the percentages are of those energies' mean size.", "method": "Plane-wave PAW DFT in our DFT code. rev-vdW-DF2 made the structures and vibrations, from starts that learned potentials proposed, and r²SCAN+rVV10, optB88-vdW and RPBE are single points on those structures. optB88-vdW is close kin to rev-vdW-DF2, so their agreement shows little. RPBE has no dispersion, so it binds large fragments too weakly, to the slab and to each other. A star marks what is adsorbed. Energies are electronic, with no zero-point energy unless they say so. PET-MAD ran with D3 dispersion. The slab is Ru100, with its lowest 50 atoms held, in a cell of 1.59 nm² by 25 Å, with a dipole correction. Its k-mesh is 2×2 shifted for structures and 3×3 shifted for energies, which are extrapolated from a Gaussian smearing of 0.2 eV. Each energy had a search for lower electronic states. rev-vdW-DF2's also tested for a magnet, and the other methods have spin only where it found one. In a bond or a structure the slab's atoms are marked (s) and the layer's (l), and z is from the slab's highest atom under the layer alone. Atoms count as bonded within 1.22 times the sum of their covalent radii plus 0.1 Å, and hollows of different stacking aren't told apart. Wavenumbers are with the slab held still, so by the reduced mass the stretch of a bond to one of its atoms is too low, by up to about half where that atom is much the lighter. The layer is held still too, so the stretch of a heavy atom's bond to one of its light atoms can be several times too low. The layer's copies are spectators, and whatever the equation names is added to them. Every structure has that same count, which stay whole on the slab but are arranged anew, and its energy is taken against the layer alone, as its own search arranged it, which needn't be the lowest way. What is added can squeeze the spectators into the rest of a small cell, which can cost more than on a wide face at this coverage. Only a metal atom that is added, bare or in a complex, may bond to spectators, and not if one of its ligands is their like. Any other bond to one counts as another species, and so as another step. Whether such a layer would form, or last at a process's temperature, isn't tested here. Each reactant and product is at its lowest found, in a cell of its own with the whole layer. But Ru(C2H5)Cp(CO)2* was sought by landing the free molecule, so a lower form may lie behind a barrier. A path may pass through such a form, and the values still count from the given one.", "the_layer_alone_in_rev-vdW-DF2": {"copies_by_their_bonds": {"N to 3 Ru": 12}}, "search": "The learned potential PET-MAD began 18 scans and 40 guesses with the bonds half made, tried tops in 112 further arrangements of the spectators, and refined the lowest. DFT tried 2 of its lowest paths, and a lower one may exist. Moves between sites, of the spectators too, are taken to be faster than the step.", "known_errors": ["Against 15 barriers of small molecules on Ru, Rh, Ir and NiAl, derived from measurements (three are those of functionals that match molecular beams, one of them RPBE), the mean absolute error was 0.41 eV (46% of the mean size) in rev-vdW-DF2, 0.50 (55%) in r²SCAN+rVV10, 0.35 (39%) in optB88-vdW and 0.16 (18%) in RPBE. On average rev-vdW-DF2 put the 7 from the gas 0.56 eV (77%) too low, the 5 splittings on the surface 0.29 eV (31%) too low and the 3 recombinations 0.28 eV (22%) too high. In rev-vdW-DF2, 29 differences between them of over 0.2 eV (0.87 on average) were 58% off, and 86% had the right sign. So rev-vdW-DF2 missed our pass mark (0.2 eV and 25%, with differences under 50% off and 85% right in sign). RPBE met it. Trends between faces are barely tested. No measured case had a halogen, a precursor or a large ligand, or was on Mo or a silicide.", "In all 26 whole reactions that were checked against tabulated enthalpies (of metal halides, carbonyls and RuO₄), all four methods put the way from the gaseous precursor to the film too far uphill, by a mean 1.6 to 1.9 eV a molecule (47% to 57% of the mean size). Their spread doesn't show this error, and how it's shared among the steps is unknown.", "That check is of clean faces. Among spectators only two values were checked, water's binding among O on Ru and CO's barrier to burning among O on Rh (with 0.44 of a layer, against the measured 0.5), and the mean absolute error was 0.18 eV (20% of the mean size) in rev-vdW-DF2, 0.33 (37%) in r²SCAN+rVV10, 0.18 (21%) in optB88-vdW and 0.27 (30%) in RPBE. These are too few for a pass.", "A lower arrangement may exist. A fragment that is no step's reactant has seldom had such a start.", "Of 161 random states and tops on covered faces, a search twice as long from another seed found one lower by over 0.1 eV for 29 (18%), by 1.12 eV at most, and only a higher one for 25. It found one for 1 of the 2 that had none.", "In 14 random cases with no spin in the narrower cells, VASP's r²SCAN+rVV10 gave the saddles' heights over their two ends within 0.008 eV of this program's on average (1.0% of their mean size), and 0.04 eV at worst."], "outcome": "The top is a saddle that was converged on DFT's forces, with a negative curvature along its mode. DFT relaxations from its two sides gave the structures before and after it. Those could stop at 0.05 eV/Å, so either may be a shelf and no true minimum.", "top_above_the_reactants_eV": {"covered": {"rev-vdW-DF2": 1.13, "r²SCAN+rVV10": 1.1, "optB88-vdW": 1.22, "RPBE": 1.49, "range": "0.39 eV, 32% of their mean size (0.12 eV without RPBE)"}, "clean": {"rev-vdW-DF2": 0.7, "r²SCAN+rVV10": 0.72, "optB88-vdW": 0.76, "RPBE": 0.98}}, "top_above_the_free_molecule_eV": {"covered": {"rev-vdW-DF2": -0.86, "r²SCAN+rVV10": -1.43, "optB88-vdW": -0.69, "RPBE": 2.42, "range": "3.85 eV, 285% of their mean size (0.74 eV without RPBE)", "signs": "differ, but only by RPBE's"}, "clean": {"rev-vdW-DF2": -2.11, "r²SCAN+rVV10": -2.6, "optB88-vdW": -1.88, "RPBE": 0.64}}, "rise_of_the_top_from_the_clean_face_eV": {"rev-vdW-DF2": 1.25, "r²SCAN+rVV10": 1.17, "optB88-vdW": 1.19, "RPBE": 1.78, "range": "0.61 eV, 45% of their mean size (0.08 eV without RPBE)", "signs": "agree"}, "entrance": "PET-MAD pressed the molecule through the layer onto the slab and lifted it off in several ways, and DFT relaxed only the highest point of the lowest one or two, with the height of its centre held and springs that keep its bonds from stretching far, which can raise it. A point whose layer then moved by over 0.8 Å is passed over, so the easiest way in may be lower. It lay 2.5 Å from the slab, and at -0.39 eV against the free molecule in rev-vdW-DF2. So no clear barrier over the gas was seen, but the potential may hide one further in.", "rates": {"about": "By transition-state theory, at kT/h over the highest in free energy of the top and the two sides, with no tunnelling, diffusion or count of equivalent paths. Where two fragments meet, a constant is per site, and is to be multiplied by both coverages. The adsorbate's atoms vibrate harmonically on a rigid slab, with imaginary modes and those under 50 cm⁻¹ raised to that, which understates the entropy of what is loosely bound. They leave out the layer's own vibrations and the entropy of its arrangements. The products apart have no energy here, so no rise to them is counted.", "°C": [200, 300, 400], "forward": {"rev-vdW-DF2_zero_point_change_to_the_top_eV": -0.13, "rev-vdW-DF2_prefactor_over_the_top_at_300_°C_per_s": "8.4e+11", "log10_rate_constant_per_s": {"rev-vdW-DF2": [1.3, 3.1, 4.5], "r²SCAN+rVV10": [1.6, 3.4, 4.7], "optB88-vdW": [0.3, 2.4, 3.8], "RPBE": [-2.6, -0.1, 1.7], "range": [4.2, 3.5, 3.0], "range_without_RPBE": [1.3, 1.0, 0.9]}}, "from_the_gas": {"about": "Of an ideal gas that is trapped at every collision, and then either leaves or takes this step, on 15 sites a nm². It assumes a free way to where the path begins, which may be a ready hole in the layer, so the real chance may be orders of magnitude lower.", "collisions_per_site_and_s_at_10_Pa": [5100.0, 4600.0, 4300.0], "log10_chance_per_collision_if_the_way_in_is_free": {"rev-vdW-DF2": [0.0, 0.0, -0.4], "r²SCAN+rVV10": [0.0, 0.0, 0.0], "optB88-vdW": [0.0, -0.6, -1.5], "RPBE": [-32.2, -27.9, -24.8], "range": [32.2, 27.9, 24.8], "range_without_RPBE": [0.0, 0.6, 1.5]}}}, "in_rev-vdW-DF2": {"apart": {"Ru(C2H5)Cp(CO)2*": "Ru to 3 Ru; C to 3 Ru; O to 1 Ru; C to 1 Ru"}, "along_the_path": {"before": {"eV_against_the_top_on_the_structures_mesh": -1.0, "parting_C5–H6_Å": 1.1, "bonded": "Ru to 2 Ru; C to 1 Ru (×2); O to 1 Ru"}, "top": {"eV_against_the_top_on_the_structures_mesh": 0.0, "parting_C5–H6_Å": 1.65, "bonded": "Ru to 2 Ru; C to 1 Ru (×3); H to 2 Ru; O to 1 Ru"}, "after": {"eV_against_the_top_on_the_structures_mesh": -0.33, "parting_C5–H6_Å": 2.38, "bonded": "Ru to 3 Ru; C to 1 Ru (×3); H to 3 Ru"}}, "at_the_top": {"bonds_to_the_slab_Å": {"Ru1–Ru(s)": [2.73, 2.83], "C5–Ru(s)": [2.37], "H6–Ru(s)": [1.71, 2.01], "C19–Ru(s)": [1.98], "O20–Ru(s)": [2.35], "C21–Ru(s)": [1.91]}, "own_bonds_Å": {"Ru1–C2": 2.16, "C2–C5": 1.5, "Ru1–C9": 2.24, "Ru1–C11": 2.34, "C9–C11": 1.42, "Ru1–C13": 2.37, "C11–C13": 1.42, "Ru1–C15": 2.23, "C13–C15": 1.44, "Ru1–C17": 2.19, "C9–C17": 1.43, "C15–C17": 1.43, "Ru1–C19": 2.0, "C19–O20": 1.23, "Ru1–C21": 2.26, "C21–O22": 1.2}, "bader_charge_e": -0.89, "bader_charges_e": {"Ru1": 0.65, "C2": -0.1, "C5": -0.15, "C9": -0.09, "C11": -0.09, "C13": -0.13, "C15": -0.1, "C17": -0.1, "C19": 0.58, "O20": -1.14, "C21": 0.7, "O22": -1.16}, "work_function_eV": {"the_layer_alone": 3.21, "with_it": 3.3}, "wavenumbers_cm-1": "947i 71 72 98 100 112 134 148 160 165 194 251 268 286 297 325 347 348 369 401 450 465 477 509 560 570 587 655 715 753 785 799 803 805 815 852 886 986 987 999 1033 1043 1046 1087 1107 1133 1212 1239 1332 1346 1372 1402 1405 1414 1513 1612 1708 2930 2943 2983 3010 3065 3134 3143 3155 3165", "to_the_nearest_spectators_Å": ["H8–H(l) 1.96", "H16–H(l) 2.03", "H16–H(l) 2.08"], "structure_Å": "Ru1 0.00 0.00 2.42; C2 1.59 -1.22 3.22; H3 2.25 -0.53 3.76; H4 1.09 -1.88 3.95; C5 2.36 -2.07 2.25; H6 3.35 -1.31 1.18; H7 1.89 -3.05 2.10; H8 3.36 -2.28 2.66; C9 -0.90 -0.19 4.46; H10 -0.66 -1.05 5.08; C11 -2.02 -0.08 3.60; H12 -2.76 -0.86 3.43; C13 -1.98 1.19 2.94; H14 -2.74 1.59 2.27; C15 -0.79 1.85 3.40; H16 -0.45 2.83 3.08; C17 -0.13 1.02 4.36; H18 0.77 1.26 4.91; C19 1.72 0.74 1.71; O20 2.85 1.01 2.11; C21 -0.59 -2.12 1.92; O22 -0.83 -2.89 2.81; Ru(s) -0.47 -1.56 0.10; Ru(s) 0.84 0.75 -0.07; Ru(s) 2.22 -1.62 -0.07; Ru(s) 4.95 -1.58 -0.01; Ru(s) 3.53 0.80 -0.13; H(l) 4.99 -3.27 2.18; H(l) 0.97 3.95 2.17; H(l) -1.92 3.99 2.18"}}, "notes": ["In RPBE the reactant lies above the free molecule at this structure, so barriers and rates from that state mean little there."], "run_times": ["a search for a fragment's layers with the learned potential PET-MAD (162 atoms): 2,599 s on 16 vCPUs (AMD EPYC).", "anneals by molecular dynamics, and relaxations with a learned potential, and not DFT (124 atoms): 93 s on one shared H100.", "relaxations with a learned potential, and not DFT (124 atoms): 1 s on one shared H100.", "rev-vdW-DF2 relaxation of a slab in our DFT code, 4 runs (124 atoms): 105 to 121 s each on 16 vCPUs (AMD EPYC).", "rev-vdW-DF2 single point on a slab in our DFT code, with a search for lower electronic states, 4 runs (124 to 146 atoms): 83 to 1,520 s each on 16 vCPUs (AMD EPYC).", "a search for a fragment's poses with the learned potential PET-MAD (122 atoms): 853 s on 16 vCPUs (AMD EPYC).", "a search for a step's saddles with the learned potential PET-MAD, 2 runs (122 to 146 atoms): 1,455 to 1,672 s each on 16 vCPUs (AMD EPYC).", "a search for a fragment's poses among spectators with the learned potential PET-MAD (146 atoms): 1,532 s on 16 vCPUs (AMD EPYC).", "rev-vdW-DF2 search for a saddle and its ends in our DFT code, with the learned potential PET-MAD choosing the steps (146 atoms): 1,721 s on 16 vCPUs (AMD EPYC).", "r²SCAN+rVV10 single point on a slab in our DFT code, with a search for lower electronic states, 2 runs (124 to 146 atoms): 439 to 443 s each on 16 vCPUs (AMD EPYC).", "optB88-vdW single point on a slab in our DFT code, with a search for lower electronic states, 2 runs (124 to 146 atoms): 150 to 369 s each on 16 vCPUs (AMD EPYC, Intel Xeon).", "RPBE single point on a slab in our DFT code, with a search for lower electronic states, 2 runs (124 to 146 atoms): 127 to 174 s each on 16 vCPUs (AMD EPYC, Intel Xeon).", "rev-vdW-DF2 force constants of an adsorbate by finite differences in our DFT code, 4 runs (146 atoms): 1,250 to 3,811 s each on 16 vCPUs (AMD EPYC, Intel Xeon)."]}